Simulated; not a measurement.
{"formula": "LaMg3Zn", "space_group": "P2_1/m", "property": "plasma frequency and Fermi velocity", "method": {"name": "r²SCAN", "program": "The DFT code and BoltzTraP2 26.3.1", "known_error": "In our tests on 28 metals, its plasma frequencies missed the measured ones by 13% in the median and were mostly too high, most of all in the magnets Fe and FeSn, at 1.7 and 2.6 times the measured."}, "notes": ["BoltzTraP2 interpolated the bands from 4899 irreducible k-points. The sums over the Fermi surface are at 300 K, without spin–orbit coupling. The plasma frequency is Drude's, unscreened. All electrons are taken to have one mean free path λ, which isn't calculated. Correlations that make electrons heavier are left out."], "structure": {"cell": {"a": 5.969, "b": 5.981, "c": 7.494, "beta": 112.8}, "sites": [["La", "2e", 0.209, 0.25, 0.1258], ["Mg", "2e", 0.6628, 0.25, 0.6089], ["Mg", "4f", 0.2135, 0.0057, 0.693], ["Zn", "2e", 0.6256, 0.25, 0.9624]], "relaxed_in": "r²SCAN", "starting_structure": "a calculated one from the Alexandria database"}, "values": {"plasma_frequency_eV": 3.05, "rms_fermi_velocity_1e5_m_per_s": 3.39, "resistivity_times_mean_free_path_1e-16_ohm_m2": 19.8, "lowest_plasma_frequency_eV": 2.46, "highest_plasma_frequency_eV": 3.33, "resistivity_times_mean_free_path_along_best_axis_1e-16_ohm_m2": 16.9, "resistivity_times_mean_free_path_along_worst_axis_1e-16_ohm_m2": 28.5}, "ground_state": {"method": "r²SCAN", "program": "dft", "energy_above_hull_meV_per_atom": 72, "magnetic_order": "none"}, "notes_on_the_results": {"notes": ["The plasma frequency is 3.33 eV along b, 3.28 at 3° from a and 2.46 at 3° from the normal to the ab plane, with a root mean square of 3.05. On their own k-mesh, these sums have 0.77 states per eV and atom at the Fermi level.", "The resistivity times λ is 16.9 × 10⁻¹⁶ Ω m² at 2° from a, 17.4 along b and 28.5 at 2° from the normal to the ab plane, with a harmonic mean of 19.8."]}, "run_times": {"this_property": ["r²SCAN single point with band energies, 10 runs (10 atoms, 192 k-points): from 6 s (bands at 96 k-points) to 60 s (bands at 2,449 k-points) on 16 vCPUs, summing to 4.6 min.", "BoltzTraP2, band interpolation and Boltzmann transport, 4 runs (10 atoms, 6 bands): from 5 s (96 irreducible k-points) to 23 s (1,743 irreducible k-points) on 4 vCPUs (Intel Xeon), summing to 38 s.", "BoltzTraP2, band interpolation and Boltzmann transport (10 atoms, 6 bands, 4,899 irreducible k-points): 58 s on 32 vCPUs (Intel Xeon).", "Together these used 1.8 vCPU-hours."]}}